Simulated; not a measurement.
{"formula": "Mg2SiO4", "space_group": "Pnma", "property": "the band gap in LAK, TASK, mTASK or HLE17, semilocal stand-ins for a hybrid", "method": {"name": "a meta-GGA made for gaps, starting from the crystal as relaxed in r²SCAN", "program": "VASP 6.6.1", "settings": {"functional": "LAK"}, "run_in": "LAK", "in_general": "Each meta-GGA is self-consistent on the ground state's structure and magnetic order, without spin–orbit coupling. In our tests against measured gaps, mean errors for s–p semiconductors and wide-gap insulators were: TASK +0.1 and −0.5 eV, mTASK +0.4 and +0.5, LAK −0.2 and −2.4, HLE17 −0.3 and −1.7, and r²SCAN −0.6 and −2.5. All were low for oxides with empty d shells, and TASK averaged −0.7 in oxides and fluorides. VASP gives the levels, and our own scripts find the band edges. Any check in GPAW calls Libxc through a wrapper of our own for LAK and HLE17, and makes some of its PAW files afresh."}, "values": {"band_gap_in_LAK_in_eV": 5.85, "excess_of_the_least_direct_gap_over_the_band_gap_in_LAK_in_eV": 0}, "structure": {"cell": {"a": 10.183, "b": 5.974, "c": 4.752}, "sites": [["Mg", "4a", 0, 0, 0], ["Mg", "4c", 0.2233, 0.25, 0.4911], ["Si", "4c", 0.4062, 0.25, 0.9259], ["O", "4c", 0.0535, 0.25, 0.722], ["O", "4c", 0.4084, 0.25, 0.266], ["O", "8d", 0.163, 0.5326, 0.2765]], "relaxed_in": "r²SCAN", "starting_structure": "a measured one from the Crystallography Open Database"}, "notes_on_the_results": {"notes": ["Band gap in LAK, by VASP, on the structure that r²SCAN gave: 5.85 eV, direct, at Γ.", "Band gap in r²SCAN itself, by our DFT code in the ground state: 5.66 eV, direct, at Γ."]}, "run_times": {"this_calculation": ["VASP, LAK ground state and band-edge search (28 atoms, 36 k-points): 8.7 min on 16 vCPUs (Intel Xeon)."]}}